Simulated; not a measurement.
{"formula": "MnAu12Al6", "space_group": "R-3", "property": "electric field gradients and quadrupole couplings", "method": {"name": "r²SCAN", "program": "dft", "known_error": "These runs use the DFT code's usual PAW data, as the ground state did."}, "notes": ["The gradients are for atoms at rest. Vzz is the tensor's principal value of largest size. A coupling is the size of eQVzz/h, for the isotope's tabulated quadrupole moment Q (Stone, IAEA, INDC(NDS)-0833, 2021). A site's number counts its element's sites in the structure's order.", "Spin–orbit coupling is left out, which can move the gradients at and beside Au. In our tests it moved some heavy elements' by next to nothing, and Bi's in Bi₂Se₃ by over half.", "The gradients are those of the magnetic state, whose order, uneven filling of the orbitals or slight distortion can give a site a gradient or an asymmetry that the structure's symmetry forbids. Where it makes a site's atoms differ, the largest is given. An NQR line leaves out the hyperfine field of that order, which would split it.", "The remaining notes are on the crystal's structure and ground state.", "r²SCAN can give a metal moments that are too large, or that the real one lacks, and can choose the wrong order."], "caution": "Some of these results are doubtful; see the notes after them.", "structure": {"cell": {"a": 11.863, "c": 8.22}, "sites": [["Mn", "3a", 0, 0, 0], ["Au", "18f", 0.0514, 0.2471, 0.9257], ["Au", "18f", 0.057, 0.2011, 0.2819], ["Al", "18f", 0.0663, 0.24, 0.5895]], "relaxed_in": "r²SCAN", "starting_structure": "a calculated one from the Alexandria database"}, "values": {"sites": {"Mn": {"Vzz_1e21_V_per_m2": 6.31, "asymmetry": 0.0, "isotope": "55Mn", "quadrupole_coupling_size_MHz": 50.4, "highest_NQR_line_MHz": 15.1}, "Au1": {"Vzz_1e21_V_per_m2": -9.53, "asymmetry": 0.56, "Vzz_axis": "at 56° to its shortest bond (to Al)", "isotope": "197Au", "quadrupole_coupling_size_MHz": 126, "highest_NQR_line_MHz": 66.3}, "Au2": {"Vzz_1e21_V_per_m2": 18.9, "asymmetry": 0.37, "Vzz_axis": "at right angles to c", "isotope": "197Au", "quadrupole_coupling_size_MHz": 250, "highest_NQR_line_MHz": 128}, "Al": {"Vzz_1e21_V_per_m2": 1.18, "asymmetry": 0.62, "isotope": "27Al", "quadrupole_coupling_size_MHz": 4.17, "highest_NQR_line_MHz": 1.18}}}, "ground_state": {"method": "r²SCAN", "program": "dft", "energy_above_hull_meV_per_atom": 49, "magnetic_order": "ferromagnetic", "kind_of_order_is_decided_in_this_method": false}, "notes_on_the_results": {"notes": ["By Löwdin's projections in the DFT code, Au1's d orbitals hold 9.67 electrons, and dxy + dx²−y² − (dxz + dyz)/2 − dz² is +0.03, with z along the axis of Vzz; Au2's d orbitals hold 9.66 electrons, and dxy + dx²−y² − (dxz + dyz)/2 − dz² is −0.09, with z along the axis of Vzz. These counts move charge from anions to cations, so they compare only between sites with like neighbours, and to about 0.03 electron. A positive imbalance makes Vzz more positive, but uneven p orbitals, which aren't counted, often outweigh it.", "The gradient at Au1 and Au2 is less sure than the known error says. Those of linear gold(I) were 11 to 38% too small, and those of square-planar gold(III) up to 1.9 mm/s off, most of all where the measured one is near zero.", "At Mn and Al, a coarser mesh of k-points may change the gradient by up to a quarter, or by 0.04 × 10²¹ V/m² where it is small.", "The remaining notes are on the crystal's structure and ground state.", "The magnetic order is undecided, since the lowest states are too close to rank with confidence."]}, "run_times": {"this_property": ["r²SCAN single point with electric field gradients (19 atoms, 9×9×9 k-mesh, spin-polarised): 3.3 min on 16 vCPUs (Intel Xeon).", "r²SCAN single point with electric field gradients on a coarser k-mesh as a check (19 atoms, 7×7×7 k-mesh, spin-polarised): 99 s on 16 vCPUs (Intel Xeon).", "r²SCAN single point (19 atoms, 324 k-points, spin-polarised): 1.7 min on 16 vCPUs (Intel Xeon).", "Together these used 1.8 vCPU-hours."]}}